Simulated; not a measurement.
{"formula": "Sr2MnSnSe5", "space_group": "Cmc2_1", "property": "magnetic ordering temperature, exchange couplings and magnons", "method": {"name": "r²SCAN linear response, with a classical Monte Carlo", "program": "The DFT code and UppASD 6.0.2"}, "notes": ["The spins are turned slightly, with all the electrons free to relax, and the energy is mapped on E = −Σ J e·e over pairs of unit vectors, so a positive J favours parallel spins.", "The Curie–Weiss temperature is much rougher than an ordering temperature, and can have the wrong sign where couplings compete.", "A coupling's neighbours are the number of such pairs that an atom of its first site has, on average.", "With the same couplings, quantum spins S would have mean-field and Curie–Weiss temperatures (S + 1)/S times as large as these classical ones.", "The values leave out spin–orbit coupling.", "The remaining notes are on the crystal's structure and ground state.", "r²SCAN+rVV10 can choose the wrong magnetic order, or give one to a crystal that really has none."], "caution": "Some of these results are doubtful; see the notes after them.", "structure": {"cell": {"a": 4.113, "b": 17.933, "c": 12.961}, "sites": [["Sr", "4a", 0, 0.096, 0], ["Sr", "4a", 0, 0.1267, 0.3644], ["Mn", "4a", 0, 0.4375, 0.2294], ["Sn", "4a", 0, 0.2203, 0.6429], ["Se", "4a", 0, 0.0686, 0.619], ["Se", "4a", 0, 0.2701, 0.9977], ["Se", "4a", 0, 0.2987, 0.2863], ["Se", "4a", 0, 0.3658, 0.6744], ["Se", "4a", 0, 0.4977, 0.8952]], "relaxed_in": "r²SCAN+rVV10", "starting_structure": "a calculated one from the Alexandria database"}, "values": {"neel_temperature_K": null, "mean_field_temperature_K": 136, "curie_weiss_temperature_K": -154, "model_keeps_the_order": true, "magnon_bandwidth_meV": 15, "fastest_magnon_speed_km_per_s": 9.2, "mean_spins_with_what_they_induce_μB": {"Mn": 4.93}, "chief_couplings": [{"pair": "Mn–Mn", "distance_Å": 4.11, "neighbours": 2, "spins": "opposed", "J_meV": -16.9}, {"pair": "Mn–Mn", "distance_Å": 8.0, "neighbours": 4, "spins": "opposed", "J_meV": -0.4}, {"pair": "Mn–Mn", "distance_Å": 9.2, "neighbours": 4, "spins": "half opposed", "J_meV": -1.1}]}, "ground_state": {"method": "r²SCAN+rVV10", "program": "dft", "energy_above_hull_meV_per_atom": 43, "magnetic_order": "antiferromagnetic"}, "notes_on_the_results": {"notes": ["In this calculation it is an insulator, with a gap of 0.32 eV. That is judged on a k-mesh, between whose points so narrow a gap may close.", "All of one atom's couplings add up to: Mn +35.2 meV. In such a sum each counts as positive where it favours this order. The model fades them out between 7 and 14 Å, and each sum is of the faded ones, though the chief couplings are given whole. In the model, parallel spins lie 37 meV per spin above this order, with the structure held.", "This order isn't quite stable in the model, but cooling it in UppASD finds nothing that is lower by a thousandth of its energy.", "In a classical Monte Carlo (UppASD) it orders at 12 K, against 136 K in mean field. In one direction the order has next to no stiffness, so the Monte Carlo's figure depends much on the shape of the sample that was simulated, and isn't given as a value.", "The magnons are from linear spin-wave theory without anisotropy. The long waves' speed in the slowest direction couldn't be settled.", "The response is on a k-mesh of 45 points, with a smearing of 0.05 eV.", "For Cr, Mn, Fe and Ni, r²SCAN's couplings are usually too strong (judging by Alaei et al., arXiv:2504.15764). Classical spins order too low, which partly hides that in the temperature.", "The remaining notes are on the crystal's structure and ground state.", "The crystal's relaxation moved far from the starting structure.", "The ground state's band edges weren't searched for again with spin–orbit coupling, so its gap with that may be too wide.", "Calculated moments can open a gap as narrow as this crystal's in one that is really a metal, as r²SCAN's do in TaSe₂, though a real gap may also be wider."]}, "run_times": {"this_property": ["r²SCAN single point (36 atoms, 20 k-points, spin-polarised, light settings): 20 s on 16 vCPUs (AMD EPYC).", "r²SCAN single point with exchange couplings (36 atoms, 45 k-points, spin-polarised): 21 min on 60 vCPUs (Intel Xeon).", "UppASD, classical Heisenberg Monte Carlo temperature scan with the model's ground state and spin waves (4 spins and 100 couplings per cell, supercells of some thousands of spins): 4.6 min on 2 vCPUs (AMD EPYC).", "Together these used 21 vCPU-hours."]}}